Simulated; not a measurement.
{"formula": "Ba5Ca2Ta3O15", "space_group": "I4/m", "property": "relaxed structure and formation energy", "method": {"name": "r²SCAN", "program": "dft", "known_error": "On oxides and halides in our tests, it missed measured formation enthalpies by 0.07 eV per atom and volumes by 1% on average. Its competing phases and elements may have used any of our builds. Put on one zero, their energies agreed within 0.13 meV per atom in nine of ten, but about one magnetic run in fifty ended in another state."}, "notes": ["The values with spin–orbit coupling rest on a further run, with no atom moved and the spins started along c. All the others leave it out.", "The hull is built from a list of measured and predicted phases of these elements, in the same method. Most of those were relaxed by a learned potential and then loosely by DFT, which in a few left the potential's cell as it was.", "In our tests the cohesive energies of 22 transition metals missed by 0.4 eV per atom on average, and a compound carries its elements' errors in proportion.", "The states at the Fermi level are averaged over about 0.1 eV.", "A label such as Ba1 counts that element's sites, in the structure's order.", "The formation energy is relative to bcc Ba, fcc Ca, bcc Ta and O₂ molecules.", "Our list of phases has no other structure of this formula, so none was compared.", "The relaxed crystal is itself among the listed phases, one from the Materials Project.", "Without a U, r²SCAN can turn an insulating oxide or halide with moments into a metal.", "r²SCAN can give a metal moments that are too large, or that the real one lacks, and can choose the wrong order."], "caution": "Some of these results are doubtful; see the notes after them.", "structure": {"cell": {"a": 13.355, "c": 8.415}, "sites": [["Ba", "4d", 0, 0.5, 0.25], ["Ba", "16i", 0.1012, 0.1987, 0.2469], ["Ca", "8h", 0.2016, 0.4005, 0], ["Ta", "2a", 0, 0, 0], ["Ta", "2b", 0, 0, 0.5], ["Ta", "8h", 0.0975, 0.6969, 0], ["O", "4e", 0, 0, 0.2466], ["O", "8h", 0.0471, 0.3272, 0], ["O", "8h", 0.0558, 0.8618, 0], ["O", "8h", 0.1278, 0.5575, 0], ["O", "8h", 0.2394, 0.74, 0], ["O", "8h", 0.3566, 0.4725, 0], ["O", "16i", 0.0967, 0.7096, 0.232]], "relaxed_in": "r²SCAN", "before_relaxation": {"source": "a calculated one from the Materials Project", "space_group": "I4/m", "cell": {"a": 13.525, "c": 8.487}, "sites": [["Ba", "4d", 0, 0.5, 0.25], ["Ba", "16i", 0.0998, 0.1992, 0.2465], ["Ca", "8h", 0.2015, 0.399, 0], ["Ta", "2a", 0, 0, 0], ["Ta", "2b", 0, 0, 0.5], ["Ta", "8h", 0.1006, 0.6965, 0], ["O", "4e", 0, 0, 0.2464], ["O", "8h", 0.0415, 0.3405, 0], ["O", "8h", 0.0468, 0.8589, 0], ["O", "8h", 0.1445, 0.5613, 0], ["O", "8h", 0.236, 0.7531, 0], ["O", "8h", 0.3621, 0.4536, 0], ["O", "16i", 0.0975, 0.7077, 0.2323]]}}, "values": {"formation_energy_eV_per_atom": -3.224, "energy_above_hull_meV_per_atom": 40, "cohesive_energy_eV_per_atom": 6.46, "band_gap_eV": 0.0, "states_at_fermi_level_per_eV_per_atom": 0.28, "unenhanced_sommerfeld_coefficient_mJ_per_K2_per_mol_of_atoms": 0.66, "density_g_per_cm3": 6.86, "volume_Å3_per_atom": 15.01, "magnetic_order": "ferromagnetic", "kind_of_order_is_decided_in_this_method": false, "net_moment_μB_per_formula_unit": 1.0, "formation_energy_with_spin_orbit_eV_per_atom": -3.223, "band_gap_with_spin_orbit_eV": 0.0, "states_at_fermi_level_with_spin_orbit_per_eV_per_atom": 0.29, "dimensions_of_bonding": 3, "is_polar": false, "nearest_neighbours_Å": {"Ta–O": 1.91, "Ca–O": 2.26, "Ba–O": 2.79}, "neighbours": {"Ba1": "12 O (4 at 2.82, 4 at 3.09 and 4 at 3.19 Å) [BaO₁₂ cuboctahedron]", "Ba2": "12 O at 2.79 to 3.20 Å [BaO₁₂ cuboctahedron]", "Ca": "6 O at 2.26 to 2.32 Å [CaO₆ octahedron, angles 85 to 95°]", "Ta1 and Ta2": "6 O at 1.95 to 2.13 Å [TaO₆ octahedron]", "Ta3": "6 O (5 at 1.91 to 1.98 and 1 at 2.27 Å) [TaO₆ octahedron, uneven bonds, angles 85 to 95°]", "O1": "2 Ta at 2.08 and 2.13 Å (180° apart) and 4 Ba at 2.98 Å", "O2, O4 and O6": "1 Ta at 1.91 to 1.96 Å, 1 Ca at 2.28 to 2.32 Å and 4 Ba (2 at 2.79 to 2.83 and 2 at 3.18 to 3.20 Å)", "O3": "2 Ta at 1.99 and 2.27 Å (172° apart) and 4 Ba (2 at 2.86 and 2 at 3.06 Å)", "O5 and O7": "1 Ta at 1.96 to 1.98 Å, 1 Ca at 2.26 to 2.29 Å and 4 Ba at 2.87 to 3.10 Å"}, "shortest_distances_of_other_pairs_Å": {"Ba–Ta": 3.61, "Ba–Ca": 3.64}, "lowest_mixture_of_other_formulas": [{"formula": "Ba3CaTa2O9", "space_group": "P-3m1", "share_of_atoms": 0.9, "formation_energy_eV_per_atom": -3.345, "structure_is_from": "the Materials Project"}, {"formula": "BaO2", "space_group": "I4/mmm", "share_of_atoms": 0.06, "formation_energy_eV_per_atom": -2.087, "structure_is_from": "the Materials Project"}, {"formula": "CaO", "space_group": "Fm-3m", "share_of_atoms": 0.04, "formation_energy_eV_per_atom": -3.219, "structure_is_from": "the Materials Project"}], "energy_above_that_mixture_meV_per_atom": 40}, "notes_on_the_results": {"notes": ["DFT reaches this structure both by itself and after a learned potential has taken the relaxation's first steps. No distortion of lower symmetry was looked for, except any that an order of spins or orbitals brings, so the crystal may be unstable against one.", "Through its 12 O, Ba1 shares faces with 6 Ba, 4 Ca and 4 Ta, and corners with 12 Ba. Through its 12 O, Ba2 shares faces with 6 Ba, 3 Ca and 5 Ta, and corners with 12 Ba. Through its 6 O, Ca shares faces with 8 Ba, and corners with 6 Ta. Through its 6 O, Ta1 shares faces with 8 Ba, and corners with 6 Ta (Ta–O–Ta 172 to 180°). Through its 6 O, Ta2 shares faces with 8 Ba, and corners with 4 Ca and 2 Ta (Ta–O–Ta 180°). Through its 6 O, Ta3 shares faces with 8 Ba, and corners with 5 Ca and 1 Ta (Ta–O–Ta 172°).", "The magnetic order is undecided, since a rougher run with opposed spins, which are slight within the atomic spheres, ended near or below parallel spins and wasn't followed up.", "Its Fermi level lies about 0.2 eV below a gap of about 4.0 eV, with 2 holes between them for every 50 atoms. A functional without exact exchange, or a high symmetry, can spread out a carrier that the real crystal traps."]}, "run_times": {"relaxation_and_ground_state": ["The learned potential PET-MAD, first guess at the structure, which DFT may not use (50 atoms): 33 s on 4 vCPUs (AMD EPYC).", "r²SCAN single point, 12 runs: from 13 s (50 atoms, 32 k-points, light settings) to 63 s (50 atoms, 160 k-points, spin-polarised) on 16 vCPUs (AMD EPYC), summing to 6.0 min.", "r²SCAN relaxation, 3 runs (50 atoms): from 30 s (48 k-points, 6 steps) to 69 s (48 k-points, spin-polarised, 7 steps) on 16 vCPUs (AMD EPYC), summing to 2.4 min.", "r²SCAN single point with band energies, 2 runs (50 atoms, 160 k-points, spin-polarised): 91 s (bands at 32 k-points) and 1.9 min (bands at 62 k-points) on 16 vCPUs (AMD EPYC).", "r²SCAN single point with density of states (50 atoms, 45 k-points, 360-point k-mesh for the density of states, spin-polarised): 73 s on 16 vCPUs (AMD EPYC).", "r²SCAN+SOC single point with density of states (50 atoms, 45 k-points, 360-point k-mesh for the density of states): 4.3 min on 16 vCPUs (AMD EPYC).", "Together these used 4.7 vCPU-hours."]}}